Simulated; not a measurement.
{"film": "RhAl", "face": "RhAl(110)", "precursor": "RhH(PF3)4", "co_reactants": ["AlH3(N(CH3)3)"], "about": "A calculated cycle of thermal atomic layer deposition (ALD), in growth on one face of the film itself, so it says nothing of nucleation on another material. Its values are calculated, and use a measurement only where they say so. The precursor and the process may never have been tried, and volatility wasn't calculated. * marks an adsorbed species, (g) a gas and (s) a solid. Formulas show which atoms are joined, and no multiple bonds.", "caveat": "In rev-vdW-DF2's tests of this slab with Cl, CO and an adatom, a finer k-mesh than the energies' moved an energy of adsorption by up to 0.04 eV (2.3%), a wider cell (where the site was the same) by 0.009 eV (0.5%), and more held layers by 0.06 eV (3.7%), where the percentages are of those energies' mean size.", "series": ["Thermal ALD on RhAl(110) with AlH3(N(CH3)3), in which the metal's precursor changes", "Thermal ALD on RhAl(110) from RhH(PF3)4, in which the co-reactant changes", "Thermal ALD from RhH(PF3)4 and AlH3(N(CH3)3), in which the film or its face changes"], "conditions": "RhH(PF3)4 at 10 Pa for 2 s, then AlH3(N(CH3)3) at 100 Pa for 10 s, each followed by 5 s in vacuum.", "method": {"slab": "The slab was cut from the crystal at rev-vdW-DF2's lattice (a = 2.990 Å), and is 6.4 Å thick, with its lowest 50% of atoms held and Al and Rh outermost. In rev-vdW-DF2 it had the lowest surface energy of 8 endings of 5 low-index faces that aren't polar, each in its smallest cell, at chemical potentials midway between those of the film's equilibria with its two neighbouring solids.", "dft": "Plane-wave PAW DFT in our DFT code. Each adsorbed fragment and each step was calculated alone on a slab about 11 to 14 Å wide. Learned potentials proposed poses and paths, and rev-vdW-DF2 gave the structures and the adsorbates' harmonic vibrations. r²SCAN+rVV10, optB88-vdW and RPBE are single points on those. optB88-vdW is close kin to rev-vdW-DF2, so their agreement shows little. RPBE has no dispersion, and can leave a molecule unbound on those structures, which acts as a false barrier to its landing, so its kinetics means little for bulky precursors.", "network": "The steps were listed by rule: the loss of each ligand, the scissions of small fragments, chosen transfers of H and of ligands, and the ways to volatile products. A step outside that list may be faster. A metal complex or silane that any of our cycles doses is taken only in the pose in which it lands, even where a step makes it on the face. Some have a form that is lower by 0.2 to about 2 eV, so such a step can be far too slow. A larger ligand breaks down only by the one or two routes that a rough search with the learned potential PET-MAD found easiest, and takes H in one order. That choice matters: for one Ru precursor, adding other cycles' carbon fragments cut the growth 7 to 600 times, and the precursor's own deposition thousands of times. The co-reactant by itself runs on all this cycle's steps, which depend on the precursor's ligands, so its own deposit, and whether growth counts as self-limited, can differ greatly between cycles on one face.", "rates": "Harmonic transition-state theory, on the adsorbates' own modes less a saddle's lowest, with those under 50 cm⁻¹ raised to that, and ideal gases with their full entropy. There's no tunnelling, and equivalent paths count once. Diffusion and a molecule's landing in its adsorbed state are assumed to have no barrier. An atom joins or leaves a solid, with no barrier, as a bare adatom. On a flat face a lone one usually lies well above the solid, so the last ligand may leave more easily at a real step or island. A metal atom can also do so with one of the face's O, as at a kink, and in a further run with one halogen. Either can give etching, which may or may not be real. Where DFT's layers of a compound film's own elements, or of Al or Zn, gather into islands, atoms also pass straight between those and the solids, which can speed etching as well as growth, though a step's values are a lone adatom's. Other atoms first have to leave theirs.", "simulation": "Our own mean-field rate equations, with 15 sites a nm² and nothing fitted to measurements, ran from the clean face for up to 100 cycles. Residues can go on building up for thousands, so even a growth that isn't marked as still changing may later fall, or stop. By-products never return, one with a metal, Si or B but no C or H leaves no faster than its vapour pressure in that functional allows (where it isn't also a reactant, and the calculated solids and 100 Pa of O2 can make it up; RPBE's is often many powers of ten above the others', and can give false etching), and the face keeps its structure. In a cycle, residues stay on top and block the face, and a solid that their chemical potentials favour is only noted. The precursor was also run by itself, on the steps that all its cycles on this face share, and once more with its metal's carbides, nitrides, oxides and phosphides free to grow and one atomic layer of the film within reach. Any carbon of its own can also become graphite, with no barrier, in a third such run, and in no other. In those three its own O, and its N except on a nitride, are crowded as its other fragments are. No other solid has a surface of its own, so the model can miss the growth of an oxide that ends a real window. The cycles ended sooner only where they repeated exactly, or were very slow to integrate. Any others are marked as still changing if their deposit varied by over 5% plus 0.005 atoms a nm² in the last 30, unless they swing. A swing's mean can depend on the time steps. The metal and each calculated compound of the film's two elements can grow, with no barrier to nucleation or to mixing, though a bare metal atom reaches a compound only through its pure solid, and one atomic layer of the earlier film can react in each cycle, or in the whole of a reactant's run by itself. Many windows rest on that depth. Bare foreign adatoms that are under 1e-20 a site name no solid, unless the face also holds islands of them, or bare carbon chains.", "crowding": "A fragment's binding weakens as in DFT's layers of it, or of one with the same two or more atoms other than H, and steeply beyond the densest, which a small cell can make too sharp for a large ligand. Any other, and NH3, is raised by the layer's spreading pressure times its van der Waals footprint, and if it's volatile by at most its binding. Any attraction in DFT's layers is left out, unless single atoms gather into islands. A gas with a calculated vapour pressure counts as volatile above 1e-4 Pa, a sharp switch that can itself start or stop the growth. Only this cycle's own layers lend their curves, so another cycle on this face may crowd the same fragment differently. A molecule that may lie on top of the layer takes almost no room, so one that evaporates slowly can pile up past a layer. A metal complex's saddle is raised as its reactants are, and any other by the mean of its two sides. There are no hydrogen bonds between unlike species, so NH3 and H2O are hindered too much. In 5678 of our rev-vdW-DF2 calculations of a fragment or a saddle in a layer of another, made after this rule was chosen, the mean rise was 0.52 eV, and 0.80 eV by this rule, whose mean error was 0.50 eV (77% of the rises' mean size). 40% of those layers were of O, CO, Cl or F, and 75% on pure metals. A full layer can jam, since a step's products need their whole size in it, which can give a false lack of growth. Growth can be very sensitive to those sizes: making one residue 7% smaller cut one cycle's a hundredfold, and giving fragments that differ only in H their own sizes, in place of one, moved some onsets by over 200 K, in several functionals alike. The model also assumes that H crowds only H, that bare metal atoms crowd only each other, that a co-reactant's own O, N, halogen, Si, B, Al or Zn species crowd only each other (but for O beside a halide or oxide precursor), and that all the rest crowd each other. In DFT's layers those groups do crowd each other. The assumption stands in for a real layer's defects and for reactions on top of it, so the groups' amounts can add up to more than a real face holds. One further run has a single group. Where a layer was calculated in two cells, and its lone fragment binds more strongly in the wider one than in the narrower, that gain is left out, as is any smaller repulsion. Once off its Al, the alane's amine is crowded with the precursor's residues, on its own layer's curve, but is raised by at most its binding."}, "checks_against_measurements": ["This model missed our pass mark against published processes (70% of each outcome right, and temperatures within 50 K, better than guessing their median and 75% in order). So did an earlier version, whose cases guided its changes. It ran at its own doses, on flat faces, and is fitted to no case, but wasn't built blind to any. Growth counted, self-limited or not, at any temperature that the paper tried, unless one foreign solid stayed favoured. The figures are rev-vdW-DF2's. Its new cases are too few for a pass. Of 6 processes that grew the metal, it grew it in 3, but all of those are just old cases with one more dose. In 6 that grew an oxide or a nitride, it grew no metal, but nothing else either. For 7 precursors, its temperatures of decomposition were a mean 219 K from the published ones (42% of the absolute temperature; +162 K with its sign), or 120 K (23%; +40 K) if their carbon can become graphite, against 85 K for guessing their median. Many of the published ones are only upper bounds, and one is disputed. On the old cases, which are no test of the changes, it grew the metal in 19 of the 24 that did (RPBE in 4, and rev-vdW-DF2 in 2 if every adsorbate crowds every other), and wrongly in 3 of the 11 that didn't. It was off by 78 K (16%; +58 K) in 18 lowest reported temperatures of growth, against 47 K for guessing, and by 267 K (50%; +255 K) in 8 of decomposition, or 126 K (24%; +37 K) with graphite, against 86 K. Temperatures outside 50 to 650 °C count as those ends, and without graphite 9 of the 15 precursors didn't decompose below 650 °C. Most of the processes that grew the metal burn the ligands of Ru, Rh or Ir, and none confirms the model's growth from a chloride, or of a silicide or an aluminide.", "Against the tabulated enthalpies of 26 whole reactions of 12 precursors (halides, carbonyls and RuO₄), for each molecule of precursor, the mean absolute error was 1.57 eV (47% of the mean size) in rev-vdW-DF2, 1.59 (47%) in r²SCAN+rVV10, 1.94 (57%) in optB88-vdW and 1.76 (52%) in RPBE. Every one was too far uphill in every method, so the methods' spread doesn't show this error. VASP repeated three of them in all but RPBE, and was a further 0.05 to 0.36 eV uphill (2% to 13% of the error). In rev-vdW-DF2, 93 differences between them of over 0.3 eV (5.1 on average) were 15% off, and 95% had the right sign. So rev-vdW-DF2 missed our pass mark (0.5 eV and 15%). For 3 that burn two precursors' ligands, the mean absolute error was 5.53 eV (8.9% of the mean size) in rev-vdW-DF2, 4.46 (7.1%) in r²SCAN+rVV10, 5.67 (9.1%) in optB88-vdW and 4.88 (7.8%) in RPBE. So rev-vdW-DF2 missed our pass mark (the same).", "Against 15 barriers of small molecules on Ru, Rh, Ir and NiAl, derived from measurements (three are those of functionals that match molecular beams, one of them RPBE), the mean absolute error was 0.41 eV (46% of the mean size) in rev-vdW-DF2, 0.50 (55%) in r²SCAN+rVV10, 0.35 (39%) in optB88-vdW and 0.16 (18%) in RPBE. On average rev-vdW-DF2 put the 7 from the gas 0.56 eV (77%) too low, the 5 splittings on the surface 0.29 eV (31%) too low and the 3 recombinations 0.28 eV (22%) too high. In rev-vdW-DF2, 29 differences between them of over 0.2 eV (0.87 on average) were 58% off, and 86% had the right sign. So rev-vdW-DF2 missed our pass mark (0.2 eV and 25%, with differences under 50% off and 85% right in sign). RPBE met it. Trends between faces are barely tested. No measured case had a halogen, a precursor or a large ligand, or was on Mo or a silicide.", "Against 9 binding energies of H, O and small molecules on Ru, Rh and Ir, derived from measurements, the mean absolute error was 0.33 eV (29% of the mean size) in rev-vdW-DF2, 0.49 (43%) in r²SCAN+rVV10, 0.33 (29%) in optB88-vdW and 0.29 (25%) in RPBE. In rev-vdW-DF2, all of them were too strong. RPBE's error is mostly that of NH₃ and two alkanes, which it binds too weakly or not at all. In rev-vdW-DF2, 7 differences between them of over 0.2 eV (0.61 on average) were 25% off, and 100% had the right sign. So rev-vdW-DF2 missed our pass mark (0.2 eV and 25%, with differences under 50% off and 85% right in sign). Trends between faces are barely tested. No measured case had a halogen, a precursor or a large ligand, or was on Mo or a compound."], "this_network": {"fragments": 82, "steps": {"with a saddle": 114, "with no saddle on their lowest proposed path": 2, "with an estimated top": 3, "dropped, since a fragment of theirs falls apart by itself": 1}, "layers": 18}, "how_steps_are_given": "Each functional's list is the reaction energy and the barrier (electronic, in eV), and log10 of the rate constant per second at 200, 300 and 400 °C. All are for the bare face, and count from reactants that lie apart, so crowding changes them. A rate is the constant times each reactant's coverage, and a landing's is for one site at its dose's pressure. The bonds and the prefactor are rev-vdW-DF2's, and the prefactor goes with the electronic barrier at 300 °C. The lists of fastest steps rank only scissions, chosen transfers and desorption, and not additions or most other reverse steps, which may be faster.", "cycle": {"simulation": "rev-vdW-DF2's at 400 °C", "outcome": "the cycles deposit an excess of the co-reactant's metal, with solid AlP favoured; the co-reactant by itself, from the clean face, goes on depositing its own metal", "route": "A closed route for one unit of film, which doesn't run at any useful rate. It's pieced together from the commonest steps in any of that simulation's cycles, with a preference for taking up a co-reactant and for ordinary by-products.", "net": {"reaction": "RhH(PF3)4(g) + AlH3(N(CH3)3)(g) → RhAl(s) + N(CH3)3(g) + 4 PF3(g) + 2 H2(g)", "electronic energy, and free energy at 200, 300 and 400 °C with each gas at 1 bar, in eV": {"rev-vdW-DF2": [-0.23, -3.91, -4.61, -5.3], "r²SCAN+rVV10": [0.5, -3.18, -3.88, -4.56], "optB88-vdW": [-0.08, -3.77, -4.46, -5.15], "RPBE": [-0.79, -4.47, -5.17, -5.85]}, "agreement": "The functionals agree on the sign at 300 °C, where they differ by up to 1.29 eV, or 28% of its mean size.", "by_other_methods": {"about": "Enthalpy at 298 K, partly from measurement. The gases and the solid's free atoms are in each method, in Gaussians, with rev-vdW-DF2's vibrations. The atoms condense by their elements' measured enthalpies of sublimation (CRC Handbook, 2000), and a compound forms from its elements in rev-vdW-DF2. It has no spin–orbit coupling, whose lowering of a heavy atom would put deposition further downhill. No rate or simulation uses it. Against the tabulated enthalpies of 12 reductions of gaseous halides and oxides by H₂, the mean absolute error was 0.46 eV (20% of the mean size) in ωB97M-V, 0.55 (23%) in ωB97M(2) and 0.35 (15%) in CCSD(T). So ωB97M-V missed our pass mark (0.5 eV and 15%). On the 26 reactions by which the slabs' methods were checked, the mean absolute error was 0.72 eV (21% of the mean size) in ωB97M-V, 0.85 (25%) in ωB97M(2) and 0.32 (9.4%) in CCSD(T). On the 3 that burn ligands, the mean absolute error was 1.68 eV (2.7% of the mean size) in ωB97M-V, 1.68 (2.7%) in ωB97M(2) and 0.32 (2.1%) in CCSD(T) (on the 1 that gave a value). No scored case had Rh or Ir.", "enthalpy_at_25_°C_eV": {"CCSD(T)": -0.13, "ωB97M-V": -0.48, "ωB97M(2)": 0.16}}}, "doses": [{"dose": "RhH(PF3)4", "sum": "RhH(PF3)4(g) + Al* → RhAl(s) + 4 PF3(g) + 1/2 H2(g)", "steps": [{"step": "RhH(PF3)4(g) → RhH(PF3)4*", "rev-vdW-DF2": [-0.58, 0.0, 3.6, 3.5, 3.0], "r²SCAN+rVV10": [-0.72, 0.0, 3.6, 3.5, 3.5], "optB88-vdW": [-0.78, 0.0, 3.6, 3.5, 3.5], "RPBE": [0.34, 0.34, -5.3, -4.5, -3.8]}, {"step": "RhH(PF3)4* → Rh(PF3)4* + H*", "note": "In DFT further bonds parted beyond its top.", "rev-vdW-DF2": [-1.43, 0.23, 10.8, 11.1, 11.3], "r²SCAN+rVV10": [-1.75, 0.07, 12.5, 12.5, 12.5], "optB88-vdW": [-1.25, 0.27, 10.4, 10.8, 11.1], "RPBE": [-0.11, 0.84, 4.3, 5.7, 6.8], "bonds_at_the_saddle": "Rh–H 2.16 Å", "log10_prefactor": 13.1}, {"step": "Rh(PF3)4* → Rh(PF3)3* + PF3*", "rev-vdW-DF2": [-1.86, 0.06, 11.0, 11.2, 11.3], "r²SCAN+rVV10": [-2.03, 0.0, 11.8, 11.8, 11.8], "optB88-vdW": [-1.87, 0.01, 11.6, 11.7, 11.7], "RPBE": [-2.27, 0.0, 12.7, 12.5, 12.4], "bonds_at_the_saddle": "Rh–P 3.00 Å", "log10_prefactor": 11.7}, {"step": "Rh(PF3)3* → Rh(PF3)2* + PF3*", "rev-vdW-DF2": [-0.77, 0.57, 6.3, 7.4, 8.1], "r²SCAN+rVV10": [-0.8, 0.67, 5.3, 6.5, 7.4], "optB88-vdW": [-0.73, 0.57, 6.3, 7.3, 8.1], "RPBE": [-0.85, 0.62, 5.8, 7.0, 7.8], "bonds_at_the_saddle": "Rh–P 2.35 Å", "log10_prefactor": 12.4}, {"step": "Rh(PF3)2* → Rh(PF3)* + PF3*", "rev-vdW-DF2": [0.05, 0.62, 6.0, 7.1, 7.9], "r²SCAN+rVV10": [-0.02, 0.59, 6.3, 7.3, 8.1], "optB88-vdW": [0.08, 0.68, 5.3, 6.6, 7.4], "RPBE": [-0.01, 0.83, 3.8, 5.3, 6.3], "bonds_at_the_saddle": "Rh–P 2.85 Å", "log10_prefactor": 12.5}, {"step": "Rh(PF3)* → Rh* + PF3*", "rev-vdW-DF2": [0.05, 1.03, 1.5, 3.4, 4.7], "r²SCAN+rVV10": [-0.01, 0.97, 2.1, 3.9, 5.1], "optB88-vdW": [0.07, 1.04, 1.3, 3.2, 4.6], "RPBE": [0.07, 1.08, 0.8, 2.9, 4.3], "bonds_at_the_saddle": "Rh–P 3.48 Å", "log10_prefactor": 12.4}, {"step": "PF3* → PF3(g)", "times": "4", "rev-vdW-DF2": [1.74, 1.74, -1.0, 2.0, 4.1], "r²SCAN+rVV10": [2.14, 2.14, -5.3, -1.6, 1.1], "optB88-vdW": [1.7, 1.7, -0.6, 2.3, 4.4], "RPBE": [1.19, 1.19, 4.8, 6.8, 8.2], "log10_prefactor": 17.3}, {"step": "2 H* → H2*", "times": "1/2", "rev-vdW-DF2": [0.47, 0.48, 7.8, 8.9, 9.7], "r²SCAN+rVV10": [0.49, 0.49, 7.6, 8.8, 9.6], "optB88-vdW": [0.45, 0.48, 8.0, 9.1, 9.9], "RPBE": [0.43, 0.45, 8.3, 9.3, 10.0], "bonds_at_the_saddle": "H–H 1.18 Å", "log10_prefactor": 13.2}, {"step": "H2* → H2(g)", "times": "1/2", "rev-vdW-DF2": [0.52, 0.52, 9.4, 10.3, 10.9], "r²SCAN+rVV10": [0.71, 0.71, 7.3, 8.5, 9.4], "optB88-vdW": [0.41, 0.41, 10.5, 11.2, 11.6], "RPBE": [0.3, 0.3, 11.7, 12.1, 12.5], "log10_prefactor": 14.8}, {"step": "Rh* → Rh(s)", "reaction_energy_eV": {"rev-vdW-DF2": -1.04, "r²SCAN+rVV10": -1.07, "optB88-vdW": -0.93, "RPBE": -0.76}}, {"step": "Rh(s) + Al* → RhAl(s)", "reaction_energy_eV": {"rev-vdW-DF2": -1.54, "r²SCAN+rVV10": -1.76, "optB88-vdW": -1.51, "RPBE": -1.76}}]}, {"dose": "AlH3(N(CH3)3)", "sum": "AlH3(N(CH3)3)(g) → Al* + N(CH3)3(g) + 3/2 H2(g)", "steps": [{"step": "AlH3(N(CH3)3)(g) → AlH3(N(CH3)3)*", "rev-vdW-DF2": [-3.18, 0.0, 4.9, 4.9, 4.9], "r²SCAN+rVV10": [-3.62, 0.0, 4.9, 4.9, 4.9], "optB88-vdW": [-3.03, 0.0, 4.9, 4.9, 4.9], "RPBE": [-2.24, 0.0, 4.9, 4.9, 4.9]}, {"step": "AlH3(N(CH3)3)* → AlH2(N(CH3)3)* + H*", "rev-vdW-DF2": [-0.02, 0.06, 12.9, 13.0, 13.0], "r²SCAN+rVV10": [-0.01, 0.07, 12.9, 12.9, 13.0], "optB88-vdW": [0.0, 0.08, 12.7, 12.8, 12.9], "RPBE": [-0.02, 0.07, 12.9, 13.0, 13.0], "bonds_at_the_saddle": "Al–H 2.53 Å", "log10_prefactor": 13.5}, {"step": "AlH2(N(CH3)3)* → AlH2* + N(CH3)3*", "rev-vdW-DF2": [0.81, 5.7, 7.1, 8.1], "r²SCAN+rVV10": [0.26, 0.9, 4.7, 6.3, 7.4], "optB88-vdW": [0.2, 0.79, 5.9, 7.2, 8.2], "RPBE": [0.39, 0.67, 7.1, 8.3, 9.1], "bonds_at_the_saddle": "Al–N 3.70 Å", "log10_prefactor": 14.2}, {"step": "N(CH3)3* → N(CH3)3(g)", "rev-vdW-DF2": [1.03, 1.03, 6.7, 8.4, 9.5], "r²SCAN+rVV10": [1.13, 1.13, 5.6, 7.5, 8.8], "optB88-vdW": [1.12, 1.12, 5.7, 7.6, 8.8], "RPBE": [0.12, 0.12, 13.0, 13.1, 13.1], "log10_prefactor": 17.4}, {"step": "AlH2* → AlH* + H*", "rev-vdW-DF2": [-0.07, 0.04, 13.0, 13.1, 13.1], "r²SCAN+rVV10": [-0.04, 0.05, 13.0, 13.0, 13.1], "optB88-vdW": [-0.05, 0.05, 13.0, 13.0, 13.1], "RPBE": [-0.04, 0.05, 13.0, 13.0, 13.1], "bonds_at_the_saddle": "Al–H 2.56 Å", "log10_prefactor": 13.4}, {"step": "AlH* → Al* + H*", "rev-vdW-DF2": [-0.04, 0.34, 9.8, 10.4, 10.8], "r²SCAN+rVV10": [-0.04, 0.37, 9.5, 10.2, 10.6], "optB88-vdW": [0.04, 0.42, 8.9, 9.7, 10.2], "RPBE": [0.12, 0.48, 8.3, 9.2, 9.8], "bonds_at_the_saddle": "Al–H 2.19 Å", "log10_prefactor": 13.4}, {"step": "2 H* → H2*", "times": "3/2", "values": "as above"}, {"step": "H2* → H2(g)", "times": "3/2", "values": "as above"}]}]}, "competing_reactions": {"fastest_steps_of_each_reactant_and_ligand": {"RhH(PF3)4*": [{"step": "RhH(PF3)4* → RhH(PF3)4(g)", "rev-vdW-DF2": [0.58, 0.58, 12.1, 13.0, 13.1], "r²SCAN+rVV10": [0.72, 0.72, 10.6, 11.8, 12.5], "optB88-vdW": [0.78, 0.78, 10.0, 11.2, 12.1], "RPBE": [-0.34, 0.0, 13.0, 13.1, 13.1], "log10_prefactor": 18.1}, {"step": "RhH(PF3)4* → Rh(PF3)4* + H*", "values": "as above"}, {"step": "RhH(PF3)4* + H* → Rh(PF3)4* + H2*", "rev-vdW-DF2": [-0.96, 0.71, 6.5, 7.7, 8.7], "r²SCAN+rVV10": [-1.26, 0.83, 5.2, 6.7, 7.7], "optB88-vdW": [-0.8, 0.67, 6.9, 8.1, 8.9], "RPBE": [0.31, 0.86, 4.8, 6.4, 7.5], "bonds_at_the_saddle": "Rh–H 2.33 Å, H–H 0.96 Å", "log10_prefactor": 14.0}], "AlH3(N(CH3)3)*": [{"step": "AlH3(N(CH3)3)* → AlH2(N(CH3)3)* + H*", "values": "as above"}, {"step": "AlH3(N(CH3)3)* → AlH3* + N(CH3)3*", "rev-vdW-DF2": [0.31, 0.9, 5.1, 6.7, 7.8], "r²SCAN+rVV10": [0.36, 0.99, 4.2, 5.9, 7.1], "optB88-vdW": [0.31, 0.89, 5.2, 6.8, 7.9], "RPBE": [0.46, 0.81, 6.0, 7.4, 8.4], "bonds_at_the_saddle": "Al–N 3.93 Å", "log10_prefactor": 14.6}, {"step": "AlH3(N(CH3)3)* → AlH3(N(CH3)3)(g)", "rev-vdW-DF2": [3.18, 3.18, -16.0, -10.3, -6.3], "r²SCAN+rVV10": [3.62, 3.62, -20.8, -14.2, -9.6], "optB88-vdW": [3.03, 3.03, -14.4, -9.0, -5.2], "RPBE": [2.24, 2.24, -6.0, -2.0, 0.8], "log10_prefactor": 17.7}], "PF3*": [{"step": "PF3* → PF2* + F*", "rev-vdW-DF2": [-0.2, 0.94, 3.8, 5.5, 6.7], "r²SCAN+rVV10": [-0.13, 1.13, 1.7, 3.8, 5.2], "optB88-vdW": [-0.23, 0.86, 4.6, 6.1, 7.2], "RPBE": [-0.15, 1.02, 2.8, 4.7, 6.0], "bonds_at_the_saddle": "P–F 2.62 Å", "log10_prefactor": 13.7}, {"step": "PF3* → PF3(g)", "values": "as above"}], "N(CH3)3*": [{"step": "N(CH3)3* → N(CH3)3(g)", "values": "as above"}, {"step": "N(CH3)3* → CH3N(CH2)CH3* + H*", "rev-vdW-DF2": [-0.01, 0.79, 5.5, 6.7, 7.6], "r²SCAN+rVV10": [-0.11, 0.76, 5.9, 7.1, 7.9], "optB88-vdW": [0.11, 0.93, 4.0, 5.5, 6.5], "RPBE": [0.23, 0.99, 3.4, 5.0, 6.1], "bonds_at_the_saddle": "C–H 1.53 Å", "log10_prefactor": 13.7}]}, "the_precursor_alone": {"about": "One dose and purge of the precursor on the clean face at 400 °C, in rev-vdW-DF2's simulation.", "gases_given_off_less_taken_up_per_nm2": {"RhH(PF3)4(g)": -0.84, "AlF3(g)": 0.56, "H2(g)": 0.35, "HF(g)": 0.14, "PF3(g)": 0.1}, "left_on_each_nm2": {"P*": 3.2, "AlF3*": 2.2, "F*": 0.56, "Rh*": 0.51, "AlF2*": 0.36}, "one_of_its_routes": "4 RhAl(s) + RhH(PF3)4(g) → 5 Rh(s) + 4 AlF3* + 1/2 H2(g) + 4 P*", "steps": [{"step": "RhH(PF3)4(g) → RhH(PF3)4*", "values": "as above"}, {"step": "RhH(PF3)4* → Rh(PF3)4* + H*", "values": "as above"}, {"step": "Rh(PF3)4* → Rh(PF3)3* + PF3*", "values": "as above"}, {"step": "Rh(PF3)3* → Rh(PF3)2* + PF3*", "values": "as above"}, {"step": "Rh(PF3)2* → Rh(PF3)* + PF3*", "values": "as above"}, {"step": "Rh(PF3)* → Rh* + PF3*", "values": "as above"}, {"step": "PF3* → PF2* + F*", "times": "4", "values": "as above"}, {"step": "PF2* → PF* + F*", "times": "4", "rev-vdW-DF2": [0.05, 0.33, 9.8, 10.4, 10.8], "r²SCAN+rVV10": [0.24, 0.4, 9.0, 9.7, 10.3], "optB88-vdW": [-0.12, 0.26, 10.6, 11.0, 11.3], "RPBE": [0.16, 0.41, 8.9, 9.7, 10.2], "bonds_at_the_saddle": "F–P 2.68 Å", "log10_prefactor": 13.3}, {"step": "PF* → F* + P*", "times": "4", "note": "Its top isn't a converged saddle, but is held where a learned potential's was.", "rev-vdW-DF2": [-0.07, 10.2, 10.6, 10.9], "r²SCAN+rVV10": [-0.2, 0.21, 10.2, 10.6, 10.9], "optB88-vdW": [-0.15, 0.26, 9.8, 10.3, 10.6], "RPBE": [-0.15, 0.15, 10.9, 11.2, 11.4], "log10_prefactor": 12.5}, {"step": "2 H* → H2*", "times": "1/2", "values": "as above"}, {"step": "H2* → H2(g)", "times": "1/2", "values": "as above"}, {"step": "Rh* → Rh(s)", "values": "as above"}, {"step": "RhAl(s) → Rh(s) + Al*", "times": "4", "reaction_energy_eV": {"rev-vdW-DF2": 1.54, "r²SCAN+rVV10": 1.76, "optB88-vdW": 1.51, "RPBE": 1.76}}, {"step": "Al* + F* → AlF*", "times": "4", "rev-vdW-DF2": [-1.41, 0.15, 10.7, 11.0, 11.2], "r²SCAN+rVV10": [-1.53, 0.31, 9.0, 9.6, 10.0], "optB88-vdW": [-1.36, 0.13, 10.9, 11.1, 11.3], "RPBE": [-1.56, 0.17, 10.5, 10.8, 11.0], "bonds_at_the_saddle": "Al–F 2.39 Å", "log10_prefactor": 12.3}, {"step": "AlF* + F* → AlF2*", "times": "4", "rev-vdW-DF2": [-0.68, 0.17, 10.5, 10.8, 11.0], "r²SCAN+rVV10": [-0.71, 0.27, 9.4, 9.9, 10.3], "optB88-vdW": [-0.68, 0.15, 10.7, 10.9, 11.1], "RPBE": [-0.6, 0.19, 10.2, 10.6, 10.8], "bonds_at_the_saddle": "Al–F 2.54 Å", "log10_prefactor": 12.3}, {"step": "AlF2* + F* → AlF3*", "times": "4", "rev-vdW-DF2": [-0.57, 0.09, 11.2, 11.4, 11.5], "r²SCAN+rVV10": [-0.64, 0.08, 11.2, 11.4, 11.5], "optB88-vdW": [-0.59, 0.08, 11.3, 11.4, 11.5], "RPBE": [-0.5, 0.12, 10.8, 11.1, 11.2], "bonds_at_the_saddle": "Al–F 3.06 Å", "log10_prefactor": 12.1}]}, "by_thermodynamics": {"about": "Each reactant's most favourable overall reaction by itself or with the film, whatever its rate, among the calculated solids and this network's gases, by rev-vdW-DF2's free energy at 300 °C.", "RhH(PF3)4": {"reaction": "4 RhAl(s) + RhH(PF3)4(g) → 4 AlF3(s) + 2 Rh2P(s) + RhP2(s) + 1/2 H2(g)", "electronic energy, and free energy at 200, 300 and 400 °C with each gas at 1 bar, in eV": {"rev-vdW-DF2": [-17.43, -15.93, -15.61, -15.31], "r²SCAN+rVV10": [-18.99, -17.49, -17.17, -16.87], "optB88-vdW": [-18.78, -17.27, -16.96, -16.65], "RPBE": [-13.22, -11.72, -11.4, -11.1]}, "agreement": "The functionals agree on the sign at 300 °C, where they differ by up to 5.77 eV, or 38% of its mean size."}, "AlH3(N(CH3)3)": {"reaction": "AlH3(N(CH3)3)(g) → AlN(s) + 3 CH4(g)", "electronic energy, and free energy at 200, 300 and 400 °C with each gas at 1 bar, in eV": {"rev-vdW-DF2": [-4.87, -5.97, -6.21, -6.44], "r²SCAN+rVV10": [-5.29, -6.39, -6.63, -6.86], "optB88-vdW": [-4.94, -6.04, -6.27, -6.5], "RPBE": [-4.98, -6.09, -6.32, -6.55]}, "agreement": "The functionals agree on the sign at 300 °C, where they differ by up to 0.42 eV, or 7% of its mean size."}}, "decomposition_in_the_gas": {"method": "Single points in Gaussian bases in our DFT code, on PBE0-D3(BJ) structures, for the single steps that a search with the learned potential OrbMol-v2 found likeliest. Saddles have transition-state theory's rates, and bonds that break without one a ceiling, from rejoining at every collision. The rates are for 10 Pa of the vapour in 100 Pa of N2, and are forward ones alone, so less is lost where the products rejoin. Surfaces, chains and routes of several steps aren't counted, and can be far faster. Against 5 measured rates of silanes' and aluminium alkyls' eliminations at high pressure, the rates were off by a mean factor of 18.1 in ωB97M-V, 19.8 in PBE0-D3(BJ) and 86.0 in r²SCAN-D4. As free-energy barriers, in ωB97M-V, 8 differences between them of over 0.2 eV (0.68 on average) were 29% off, and 100% had the right sign. So ωB97M-V missed our pass mark (tenfold, with differences under 50% off and 85% right in sign). No transition metal's rate was checked, nor the slowing at low pressure. These rates aren't in the simulation.", "RhH(PF3)4": {"fastest_at_400_°C": "RhH(PF3)4 → RhH(PF3)3 + PF3", "log10 of a ceiling on the calculated channels' forward rate per second at 200, 300 and 400 °C": {"ωB97M-V": [5.9, 6.6, 6.8], "PBE0-D3(BJ)": [5.0, 6.5, 6.7], "r²SCAN-D4": [4.2, 6.3, 6.7], "ωB97M(2)": [4.5, 6.4, 6.7], "CCSD(T)": [5.4, 6.5, 6.7]}}, "AlH3(N(CH3)3)": {"fastest_at_400_°C": "AlH3(N(CH3)3) → AlH3 + N(CH3)3", "log10 of a ceiling on the calculated channels' forward rate per second at 200, 300 and 400 °C": {"ωB97M-V": [2.3, 4.2, 5.3], "PBE0-D3(BJ)": [2.3, 4.2, 5.3], "r²SCAN-D4": [2.0, 4.1, 5.2], "ωB97M(2)": [2.2, 4.2, 5.3], "CCSD(T)": [2.1, 4.1, 5.3]}}}}, "simulated_growth": {"about": "Simulated every 25 °C. Growth is the metal's atoms a nm² in the last cycle, and counts from 0.15. It's unlimited, as in chemical vapour deposition, if it's over 30 or if a dose of the precursor by itself still deposits over a quarter as much after 200 to 1,900 s of it, on the shared steps, which lack any traps or routes that this cycle's add. That deposit may then still be changing, by tenfold or more. What one reactant deposits otherwise is named at about that share, and etching is a net loss of the metal. Such rates assume an endless supply of gas. Self-limited growth needn't be saturated, since the cycle may clear the residues that stop a reactant by itself. A window is where growth is self-limited, the metal's share of the deposit is within 9 at.% of the film's, the precursor doesn't go on depositing with its residues, and no foreign solid is named. One is named only if it's favoured at the end of every dose (in unlimited growth, of the precursor's), among the elements and the incomplete set of compounds, nearly all binary, that were calculated. The face also has to hold over one atom a nm² of each of its foreign elements, even if only in whole ligands, so a solid may be favoured within a window too. Of several, the one that gains most for each of its atoms is named, though another may be more stable. All four functionals put every checked deposition from a halide, a carbonyl or RuO4 too far uphill, by about half of its enthalpy's mean size, so a lack of growth, or etching, may be false even where they agree.", "doubt": "Any metal from the precursor by itself grows at this compound face's rates, though it would soon cover the face, so such growth may be false. AlF or AlF3 leaves as fast as its vapour pressure in the model allows at 275 and 375 °C in rev-vdW-DF2; 425 °C in optB88-vdW. That rate is an upper bound, and the pressure can be several powers of ten off, so any etching, onset or end of growth there is unsure. Near or below the simulated amounts of AlF*, DFT's layers rebuild the face or react, so their saturation is unsure, and a real face may go on reacting.", "rev-vdW-DF2": {"outcomes": {"50 °C": "no growth of RhAl, with solid AlP favoured; the co-reactant by itself, from the clean face, goes on depositing its own metal", "75 °C": "the cycles deposit an excess of the co-reactant's metal, with solid C favoured; the co-reactant by itself, from the clean face, goes on depositing its own metal", "100 °C": "the cycles deposit an excess of the co-reactant's metal, with solid AlP favoured; the co-reactant by itself, from the clean face, goes on depositing its own metal", "125 to 175 °C": "no growth of RhAl, with solid C favoured; the co-reactant by itself, from the clean face, goes on depositing its own metal", "200 to 375 °C": "the cycles deposit an excess of the co-reactant's metal, with solid C favoured; the co-reactant by itself, from the clean face, goes on depositing its own metal", "400 to 650 °C": "the cycles deposit an excess of the co-reactant's metal, with solid AlP favoured; the co-reactant by itself, from the clean face, goes on depositing its own metal"}, "°C": [100, 150, 200, 250, 300, 350, 400], "Rh in a cycle": [0, 0, 0.0051, 0.01, 0.015, 0.021, 0.04], "Al in a cycle": [7.1, 0, 290, 40000, 1400000, 7000000, 11000000], "Rh from the precursor alone": [0, 0, 0.013, 0.029, 0.03, 0.028, 0.028], "atoms from AlH3(N(CH3)3) alone, in one dose after a long exposure of the clean face": [24, 970, 18000, 190000, 1400000, 7000000, 11000000], "still_changing_in_the_last_cycle": "50 and 150 to 275 °C", "at_175_°C_where_the_cycles_give_no_growth": {"left_on_each_nm2": {"Al*": 16, "AlF*": 11, "P*": 5.4, "CH3N(C)CH3*": 0.95}, "most_limiting_step": "RhH(PF3)4* → Rh(PF3)4* + H*, in the dose and purge of RhH(PF3)4. Its barrier on the bare face is 0.23 eV. Made ten times faster both ways, it raises the growth a few cycles later from 0.0036 to 0.029, the most of 2 tried that pile up no residue. Over the last 20 of 200 more cycles the mean growth is 0.027 with that haste, and 0.0029 without."}}, "r²SCAN+rVV10": {"outcomes": {"50 to 100 °C": "no growth of RhAl, with solid AlF3 favoured", "125 °C": "no growth of RhAl, with solid AlP favoured; the co-reactant by itself, from the clean face, goes on depositing its own metal", "150 °C": "the cycles deposit an excess of the co-reactant's metal, with solid AlP favoured; the co-reactant by itself, from the clean face, goes on depositing its own metal", "175 °C": "the cycles deposit an excess of the co-reactant's metal, with solid C favoured; the co-reactant by itself, from the clean face, goes on depositing its own metal", "200 °C": "unlimited growth, off the film's composition, with solid C favoured; the co-reactant by itself, from the clean face, goes on depositing its own metal", "225 to 250 °C": "unlimited growth, off the film's composition, with solid AlF3 favoured; the co-reactant by itself, from the clean face, goes on depositing its own metal", "275 to 300 °C": "unlimited growth, off the film's composition, with solid C favoured; the co-reactant by itself, from the clean face, goes on depositing its own metal", "325 °C": "unlimited growth, off the film's composition, with solid AlP favoured; the co-reactant by itself, from the clean face, goes on depositing its own metal", "350 to 450 °C": "unlimited growth, off the film's composition, with solid C favoured; the co-reactant by itself, from the clean face, goes on depositing its own metal", "475 to 550 °C": "unlimited growth, off the film's composition, with solid AlP favoured; the co-reactant by itself, from the clean face, goes on depositing its own metal; the precursor by itself deposits more if its residues can form Rh2P", "575 to 650 °C": "the cycles deposit an excess of the co-reactant's metal, off the film's composition, with solid AlP favoured; the co-reactant by itself, from the clean face, goes on depositing its own metal; the precursor by itself deposits more if its residues can form Rh2P"}, "°C": [100, 150, 200, 250, 300, 350, 400], "Rh in a cycle": [0.056, 0.13, 0.16, 0.19, 0.23, 0.28, 0.33], "Al in a cycle": [0.031, 1.3, 19, 3.1, 410, 53000, 460000], "Rh from the precursor alone": [0.1, 0.12, 0.18, 0.27, 0.36, 0.33, 0.33], "atoms from AlH3(N(CH3)3) alone, in one dose after a long exposure of the clean face": [0, 1.8, 53, 970, 11000, 82000, 470000], "still_changing_in_the_last_cycle": "100, 200 to 225 and 300 to 350 °C", "at_125_°C_where_the_cycles_give_no_growth": {"left_on_each_nm2": {"P*": 8.1, "Al*": 4.7, "Al(N(CH3)3)*": 3.2, "H*": 0.8}, "most_limiting_step": "RhH(PF3)4* → Rh(PF3)4* + H*, in the dose and purge of RhH(PF3)4. Its barrier on the bare face is 0.07 eV. Made ten times faster both ways, it raises the growth a few cycles later from 0.11 to 0.34, the most of 16 tried that pile up no residue. Over the last 20 of 200 more cycles the mean growth is 0.33 with that haste, and 0.11 without."}}, "optB88-vdW": {"outcomes": {"50 °C": "the cycles deposit an excess of the co-reactant's metal, with solid AlP favoured; the co-reactant by itself, from the clean face, goes on depositing its own metal", "75 °C": "the cycles deposit an excess of the co-reactant's metal, with solid C favoured; the co-reactant by itself, from the clean face, goes on depositing its own metal", "100 °C": "no growth of RhAl, with solid AlF3 favoured; the co-reactant by itself, from the clean face, goes on depositing its own metal", "125 to 200 °C": "no growth of RhAl, with solid C favoured; the co-reactant by itself, from the clean face, goes on depositing its own metal", "225 to 350 °C": "the cycles deposit an excess of the co-reactant's metal, with solid C favoured; the co-reactant by itself, from the clean face, goes on depositing its own metal", "375 to 625 °C": "the cycles deposit an excess of the co-reactant's metal, with solid AlP favoured; the co-reactant by itself, from the clean face, goes on depositing its own metal", "650 °C": "the cycles deposit an excess of the co-reactant's metal, off the film's composition, with solid AlP favoured; the co-reactant by itself, from the clean face, goes on depositing its own metal"}, "°C": [100, 150, 200, 250, 300, 350, 400], "Rh in a cycle": [0, 0, 0, 0.008, 0.0092, 0.022, 0.051], "Al in a cycle": [0, 0, 0, 170000, 3900000, 11000000, 11000000], "Rh from the precursor alone": [0, 0, 0.0078, 0.019, 0.035, 0.054, 0.03], "atoms from AlH3(N(CH3)3) alone, in one dose after a long exposure of the clean face": [120, 4000, 65000, 610000, 3900000, 11000000, 11000000], "still_changing_in_the_last_cycle": "225 to 250 °C", "at_200_°C_where_the_cycles_give_no_growth": {"left_on_each_nm2": {"Al*": 16, "AlF*": 10, "P*": 6.2, "CH3N(C)CH3*": 0.65}, "most_limiting_step": "RhH(PF3)4* → Rh(PF3)4* + H*, in the dose and purge of RhH(PF3)4. Its barrier on the bare face is 0.27 eV. Made ten times faster both ways, it raises the growth a few cycles later from 0.0022 to 0.021, the most of 13 tried that pile up no residue. Over the last 20 of 200 more cycles the mean growth is 0.02 with that haste, and 0.0023 without."}}, "RPBE": {"outcomes": {"50 °C": "no growth of RhAl; the co-reactant by itself, from the clean face, goes on depositing its own metal", "75 to 100 °C": "the cycles deposit an excess of the co-reactant's metal; the co-reactant by itself, from the clean face, goes on depositing its own metal", "125 to 150 °C": "the cycles deposit an excess of the co-reactant's metal, with solid C favoured; the co-reactant by itself, from the clean face, goes on depositing its own metal", "175 to 275 °C": "the cycles deposit an excess of the co-reactant's metal; the co-reactant by itself, from the clean face, goes on depositing its own metal", "300 to 475 °C": "the cycles deposit an excess of the co-reactant's metal, with solid C favoured; the co-reactant by itself, from the clean face, goes on depositing its own metal", "500 to 650 °C": "the cycles deposit an excess of the co-reactant's metal; the co-reactant by itself, from the clean face, goes on depositing its own metal"}, "°C": [100, 150, 200, 250, 300, 350, 400], "Rh in a cycle": [0, 0, 0, 0, 0, 0, 0], "Al in a cycle": [26, 1000, 19000, 200000, 1400000, 7100000, 11000000], "Rh from the precursor alone": [0, 0, 0, 0, 0, 0, 0], "atoms from AlH3(N(CH3)3) alone, in one dose after a long exposure of the clean face": [26, 1000, 19000, 200000, 1400000, 7100000, 11000000], "still_changing_in_the_last_cycle": "50 °C", "at_50_°C_where_the_cycles_give_no_growth": {"left_on_each_nm2": {"Al*": 16, "Al(N(CH3)3)*": 3.4}}}, "rev-vdW-DF2, if every adsorbate crowds every other": {"50 to 650 °C": "the cycles deposit an excess of the co-reactant's metal; the co-reactant by itself, from the clean face, goes on depositing its own metal"}}, "one_simulated_cycle": {"about": "Cycle 95 of rev-vdW-DF2's simulation at 400 °C, on each nm². Only the largest amounts are given.", "doses": [{"dose": "RhH(PF3)4", "gases_given_off_less_taken_up": {"H2(g)": 0.4, "HCN(g)": 0.1, "PF3(g)": 0.089, "RhH(PF3)4(g)": -0.04, "N(CH3)3(g)": 0.0099}, "left_after_its_purge": {"Al*": 16, "P*": 7.0, "AlF*": 1.8, "AlH*": 1.2, "C2*": 0.32}, "change_in_solids": {"Al(s)": -0.12}}, {"dose": "AlH3(N(CH3)3)", "gases_given_off_less_taken_up": {"H2(g)": 16000000, "AlH3(N(CH3)3)(g)": -11000000, "N(CH3)3(g)": 11000000, "CH4(g)": 5.9, "HCN(g)": 2.7, "CH3NCH2(g)": 1.0, "C2H4(g)": 0.32}, "left_after_its_purge": {"Al*": 16, "P*": 7.0, "AlF*": 1.6, "AlH*": 1.4, "CH3N(C)CH3*": 0.14}, "change_in_solids": {"Al(s)": 11000000}}]}, "simulated_window_up_to_400_°C": {"rev-vdW-DF2": "none", "r²SCAN+rVV10": "none", "optB88-vdW": "none", "RPBE": "none", "agreement": "No functional has one.", "rev-vdW-DF2, if every adsorbate crowds every other": "none"}}